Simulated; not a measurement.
{"formula": "Ag6Zn5", "space_group": "C2/m", "property": "electric field gradients and quadrupole couplings", "method": {"name": "r²SCAN", "program": "dft", "known_error": "In our tests on 74 crystals, 83 quadrupole couplings of various elements lay typically 10% from the measured ones, and within 25% four times in five, though small ones can be far off."}, "notes": ["The gradients are for atoms at rest. Vzz is the tensor's principal value of largest size. A coupling is the size of eQVzz/h, for the isotope's tabulated quadrupole moment Q (Stone, IAEA, INDC(NDS)-0833, 2021). A site's number counts its element's sites in the structure's order."], "caution": "Some of these results are doubtful; see the notes after them.", "structure": {"cell": {"a": 8.077, "b": 10.376, "c": 4.701, "beta": 115.19}, "sites": [["Ag", "4i", 0.309, 0, 0.8719], ["Ag", "8j", 0.1913, 0.3538, 0.6346], ["Zn", "2a", 0, 0, 0], ["Zn", "4g", 0, 0.2726, 0], ["Zn", "4h", 0, 0.1299, 0.5]], "relaxed_in": "r²SCAN", "starting_structure": "a calculated one from the Alexandria database"}, "values": {"sites": {"Ag1": {"Vzz_1e21_V_per_m2": -2.21, "asymmetry": 0.78}, "Ag2": {"Vzz_1e21_V_per_m2": 4.16, "asymmetry": 0.35}, "Zn1": {"Vzz_1e21_V_per_m2": -1.61, "asymmetry": 0.85, "Vzz_axis": "along a (towards a neighbouring Ag)", "isotope": "67Zn", "quadrupole_coupling_size_MHz": 4.75, "highest_NQR_line_MHz": 1.29}, "Zn2": {"Vzz_1e21_V_per_m2": 3.14, "asymmetry": 0.05, "Vzz_axis": "along a", "isotope": "67Zn", "quadrupole_coupling_size_MHz": 9.25, "highest_NQR_line_MHz": 2.77}, "Zn3": {"Vzz_1e21_V_per_m2": 2.19, "asymmetry": 0.87, "Vzz_axis": "at 90° to its shortest bond (to Zn)", "isotope": "67Zn", "quadrupole_coupling_size_MHz": 6.46, "highest_NQR_line_MHz": 1.75}}}, "ground_state": {"method": "r²SCAN", "program": "dft", "energy_above_hull_meV_per_atom": 56, "magnetic_order": "none"}, "notes_on_the_results": {"notes": ["At Zn1, a coarser mesh of k-points changes the gradient by 7%.", "At Ag1 and Ag2, a coarser mesh of k-points may change the gradient by up to a quarter, or by 0.04 × 10²¹ V/m² where it is small.", "Where the asymmetry is near 1, Vzz's sign and axis say little."]}, "run_times": {"this_property": ["r²SCAN single point with electric field gradients, 2 runs (11 atoms): 22 s (528 k-points) and 33 s (1,134 k-points) on 16 vCPUs (Intel Xeon)."]}}